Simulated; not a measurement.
{"formula": "CdO", "space_group": "Pm-3m", "property": "optical response and colour of a metal", "method": {"name": "r²SCAN", "program": "dft", "known_error": "In our tests on 21 metals, its reflectance near 633 nm missed the measured one by 4 percentage points in the median, but by 19 to 28 in copper, TiN and AuAl₂, and in an earlier test by 38 in VN."}, "notes": ["The spectrum is that of independent particles, without local fields or spin–orbit coupling. The free electrons' damping isn't calculated, but taken as 0.1 eV. The transitions between bands are smeared by 0.1 eV, and their lifetimes, which would smooth peaks and dips, are left out.", "A reflectance is a flat surface's at normal incidence, and the colour is that of its mirror reflection in daylight. They and ε are means over polarisations. The film is free-standing and has that mean ε, and the sunlight is AM1.5G. The sphere is far smaller than the wavelength, and a value for a range is a mean over photon energy.", "The lowest plasmon is taken as the first energy at which ε₁ rises through zero with an ε₂ under 2, or under 5 if that zero is sharp. The strongest peak of energy loss can lie far higher. Over 8 eV ε₁ often grazes zero, so the plasmon can be many eV wide, and another zero could have counted. Its energy hasn't been tested against measurement."], "structure": {"cell": {"a": 2.889}, "sites": [["Cd", "1a", 0, 0, 0], ["O", "1b", 0.5, 0.5, 0.5]], "relaxed_in": "r²SCAN", "starting_structure": "a calculated one from the Materials Cloud three-dimensional crystals database, as copied in the data set Massive Atomic Diversity"}, "values": {"unscreened_plasma_energy_of_free_electrons_eV": 1.1, "lowest_plasmon_eV": 8.12, "interband_onset_eV": null, "reflectance_percent": {"450 nm": 22, "550 nm": 23, "633 nm": 23, "650 nm": 23}, "permittivity_at_633_nm": {"ε1": 6.9, "ε2": 3.3}, "interband_ε2": {"0.5 eV": 0.21, "0.75 eV": 0.03, "1 eV": 0.21, "1.25 eV": 2.6, "1.5 eV": 3.0, "2 eV": 3.3, "3 eV": 3.8, "5 eV": 3.9}, "colour_CIELAB": {"L*": 55, "a*": 0, "b*": 1, "C*": 1}, "sunlight_absorbed_by_an_opaque_piece_percent": 77, "daylight_through_a_10_nm_film_percent": 66, "absorption_of_a_small_sphere_in_water_um2_per_um3": {"400 to 700 nm": 8.6, "700 to 1350 nm": 2.7}, "mean_interband_ε2_from_800_to_2500_nm": 1.2}, "ground_state": {"method": "r²SCAN", "program": "dft", "energy_above_hull_meV_per_atom": 424, "magnetic_order": "none"}, "notes_on_the_results": {"notes": ["The mean ε₁ first rises through zero at 0.41 eV, but with an ε₂ of 2.1 that is too damped to count as a plasmon. With such a loss a zero counts only if its width is under a fifth of its energy, and this one's width is 0.11 eV, which depends on the assumed damping. The lowest zero that is sharp, or has little loss, is the plasmon at 8.12 eV.", "Up to 8 eV, the mean ε₂ of the transitions between bands has local peaks of 4.0 at 5.1 eV and 9.8 at 7.6 eV. It is already over 1 at 0.3 eV, the lowest energy that is looked at, so no onset is given. But it falls under 1 higher up. Counting only energies below 5 eV, it stays there longest from 0.33 eV, and that stretch ends at 1.09 eV. A clear window, in which it stays under 1 just above the plasmon, is looked for only where the plasmon lies under 5 eV.", "The absorption of a small sphere of it in water has no strong, clear peak between 0.5 and 5 eV, but rises to 30 μm² per μm³ by 5 eV. The sphere's plasmon needs ε₁ near −3.5 and a small ε₂.", "The remaining notes are on the crystal's structure and ground state.", "The crystal lies 424 meV per atom above another structure of this formula, a measured one (COD 9006671) in space group Fm-3m."]}, "run_times": {"this_property": ["r²SCAN single point with independent-particle optics (2 atoms, 2,916 k-points, 9 empty bands): 19 s on 4 vCPUs (AMD EPYC)."]}}